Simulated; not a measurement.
{"formula": "Na2YCuF8", "space_group": "P-1", "property": "relaxed structure and formation energy", "method": {"name": "r²SCAN", "program": "dft", "known_error": "On oxides and halides in our tests, it missed measured formation enthalpies by 0.07 eV per atom and volumes by 1% on average. Its competing phases and elements may have used any of our builds. Put on one zero, their energies agreed within 0.13 meV per atom in nine of ten, but about one magnetic run in fifty ended in another state."}, "notes": ["The hull is built from a list of measured and predicted phases of these elements, in the same method. Most of those were relaxed by a learned potential and then loosely by DFT, which in a few left the potential's cell as it was.", "In our tests the cohesive energies of 22 transition metals missed by 0.4 eV per atom on average, and a compound carries its elements' errors in proportion.", "A label such as F1 counts that element's sites, in the structure's order.", "The formation energy is relative to bcc Na, hcp Y (ferromagnetic in r²SCAN, unlike the real metal; the moments lower that metal by about 40 meV per Y atom), fcc Cu and F₂ molecules.", "Our list of phases has no other structure of this formula, so none was compared.", "In our tests on oxides and fluorides of Cu or Ag that is beyond divalent, the gap in r²SCAN was typically 45 to 65% narrower than HSE06's, which may itself be too wide."], "structure": {"cell": {"a": 3.562, "b": 4.934, "c": 9.408, "alpha": 93.9, "beta": 90.05, "gamma": 92.09}, "sites": [["Na", "2i", 0.498, 0.4761, 0.7265], ["Y", "1a", 0, 0, 0], ["Cu", "1b", 0, 0, 0.5], ["F", "2i", 0.0083, 0.6766, 0.837], ["F", "2i", 0.025, 0.82, 0.3338], ["F", "2i", 0.3598, 0.2327, 0.4533], ["F", "2i", 0.4932, 0.8133, 0.0936]], "relaxed_in": "r²SCAN", "before_relaxation": {"source": "a calculated one from the Alexandria database", "space_group": "P-1", "cell": {"a": 3.68, "b": 5.31, "c": 8.698, "alpha": 95.55, "beta": 90.26, "gamma": 93.23}, "sites": [["Na", "2i", 0.4947, 0.4712, 0.729], ["Y", "1a", 0, 0, 0], ["Cu", "1b", 0, 0, 0.5], ["F", "2i", 0.0124, 0.6874, 0.8206], ["F", "2i", 0.0429, 0.8376, 0.3123], ["F", "2i", 0.3603, 0.2314, 0.4663], ["F", "2i", 0.4925, 0.8031, 0.0787]]}}, "values": {"formation_energy_eV_per_atom": -2.997, "energy_above_hull_meV_per_atom": 91, "cohesive_energy_eV_per_atom": 4.43, "band_gap_eV": 1.81, "gap_is_direct": true, "least_direct_gap_eV": 1.81, "density_g_per_cm3": 3.53, "volume_Å3_per_atom": 13.74, "magnetic_order": "none", "dimensions_of_bonding": 3, "is_polar": false, "nearest_neighbours_Å": {"Cu–F": 1.75, "Y–F": 2.14, "Na–F": 2.26}, "neighbours": {"Na": "7 F (6 at 2.26 to 2.37 and 1 at 2.80 Å)", "Y": "6 F (2 at 2.14, 2 at 2.21 and 2 at 2.22 Å) [YF₆ octahedron, angles 73 to 107°]", "Cu": "4 F (2 at 1.75 and 2 at 1.77 Å) [CuF₄ square]", "F1": "1 Y at 2.14 Å and 2 Na at 2.26 Å", "F2": "1 Cu at 1.75 Å and 2 Na at 2.33 and 2.37 Å", "F3": "1 Cu at 1.77 Å and 2 Na at 2.34 and 2.80 Å", "F4": "2 Y at 2.21 and 2.22 Å and 1 Na at 2.29 Å"}, "shortest_distances_of_other_pairs_Å": {"Na–Cu": 3.5, "Na–Na": 3.56, "Y–Y": 3.56, "Cu–Cu": 3.56, "Na–Y": 3.91}, "lowest_mixture_of_other_formulas": [{"formula": "Na3CuF6", "space_group": "P2_1/c", "share_of_atoms": 0.417, "formation_energy_eV_per_atom": -2.532, "structure_is_from": "the Materials Project"}, {"formula": "YF3", "space_group": "Pnma", "share_of_atoms": 0.333, "formation_energy_eV_per_atom": -4.486, "structure_is_from": "the Materials Project"}, {"formula": "NaCuF4", "space_group": "Cmc2_1", "share_of_atoms": 0.25, "formation_energy_eV_per_atom": -2.153, "structure_is_from": "our own calculations"}], "energy_above_that_mixture_meV_per_atom": 91}, "notes_on_the_results": {"notes": ["DFT reaches this structure both by itself and after a learned potential has taken the relaxation's first steps. No distortion of lower symmetry was looked for, except any that an order of spins or orbitals brings, so the crystal may be unstable against one.", "Through its 7 F, Na shares edges with 3 Na and 1 Cu, and corners with 4 Y and 2 Cu. Through its 6 F, Y shares edges with 2 Y, and corners with 8 Na. Through its 4 F, Cu shares edges with 2 Na, and corners with 4 Na.", "No moments survive from a start with parallel spins.", "The band gap is direct, at Γ. The valence bands are as high at the zone-boundary point k = (0, 0, 0.5), to within 0.01 eV. Here k is in the reciprocal axes of the conventional cell."]}, "run_times": {"relaxation_and_ground_state": ["The learned potential PET-MAD, first guess at the structure, which DFT may not use (12 atoms): 27 s on 4 vCPUs (Intel Xeon).", "r²SCAN single point, 2 runs (12 atoms, 60 k-points, spin-polarised): 18 to 19 s each on 4 vCPUs (Intel Xeon).", "r²SCAN single point (12 atoms, 240 k-points): 9 s on 16 vCPUs (Intel Xeon).", "r²SCAN relaxation, 3 runs (12 atoms): from 6 s (40 k-points, 2 steps) to 12 s (60 k-points, 9 steps) on 16 vCPUs (Intel Xeon), summing to 27 s.", "r²SCAN single point with band energies (12 atoms, 60 k-points, bands at 218 k-points): 11 s on 16 vCPUs (Intel Xeon).", "r²SCAN single point with band energies (12 atoms, 60 k-points, bands at 37 k-points): 14 s on 4 vCPUs (Intel Xeon).", "Together these used 18 vCPU-minutes."]}}